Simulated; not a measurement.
{"formula": "Na3La9O3(BO3)8", "space_group": "P-62m", "property": "refractive index and optical absorption", "method": {"name": "r²SCAN by independent particles, moved to HSE06's gap, without excitons, local fields, phonons or spin–orbit coupling", "program": "dft", "known_error": "In our tests on 54 crystals with direct gaps over 1.2 eV, it missed the refractive index measured below the gap by 3% on average, while Abbe numbers were about a quarter too high, and absorption near the edge was often only half the measured."}, "notes": ["r²SCAN misplaces the f levels of La, so the transitions from or to them are unreliable.", "The remaining notes are on the crystal's structure and ground state.", "The gap in r²SCAN is typically 20 to 30% too narrow, by our tests."], "values": {"refractive_index_at_long_wavelengths": 1.83, "electronic_permittivity": 3.36, "refractive_index_at_589_nm": 1.86, "refractive_index_at_589_nm_by_polarisation": {"across c": 1.88, "along c": 1.82}, "birefringence_at_long_wavelengths": 0.059, "birefringence_at_589_nm": 0.063, "abbe_number": 50, "onset_of_direct_absorption_at_1_per_μm_eV": 6.12, "onset_above_band_gap_eV": 0.43, "onset_of_direct_absorption_at_10_per_μm_eV": 6.6, "direct_absorption_at_589_nm_per_μm": 0, "efficiency_of_an_ideal_solar_cell_0.5_μm_thick_by_direct_absorption_percent": 0.0}, "structure": {"cell": {"a": 8.901, "c": 8.697}, "sites": [["Na", "3f", 0.3342, 0, 0], ["La", "3g", 0.2832, 0, 0.5], ["La", "6i", 0.652, 0, 0.2331], ["B", "2c", "1/3", "2/3", 0], ["B", "2e", 0, 0, 0.2081], ["B", "4h", "1/3", "2/3", 0.3227], ["O", "3g", 0.7427, 0, 0.5], ["O", "6i", 0.1552, 0, 0.2106], ["O", "6j", 0.1833, 0.6781, 0], ["O", "12l", 0.1794, 0.5134, 0.3169]], "relaxed_in": "r²SCAN", "starting_structure": "a measured one from the Crystallography Open Database"}, "ground_state": {"method": "r²SCAN", "program": "dft", "energy_above_hull_meV_per_atom": 0, "magnetic_order": "none"}, "notes_on_the_results": {"notes": ["Every transition is moved up by 1.15 eV, which makes the least direct gap 5.69 eV, as in HSE06. That is also its band gap.", "The transition across r²SCAN's least direct gap, at Γ, is forbidden or nearly so: its Kane energy 2|p|²/m is under 0.01 eV. The first transition at that point whose mean Kane energy is 1 eV or more lies 1.35 eV higher.", "Direct absorption that is under 1 per μm, but can still matter in a thick piece, begins at the least direct gap of 5.69 eV.", "The polarisations' onsets lie close together: their spread, from where one reaches 1 per μm to where all do, is 0.06 eV.", "Up to 13 eV, the mean ε₂, smoothed by 0.1 eV, has a peak of 5.0 at 10.5 eV.", "The onsets share the error of HSE06's gap. In our tests on crystals other than halides to which it gave 4 to 6 eV, HSE06 missed 14 measured band gaps by 0.4 eV on average, nearly always too narrow, and 28 edges of absorption by as much, either way."]}, "run_times": {"this_property": ["HSE06 single point with band energies (47 atoms, 3×3×3 k-mesh, bands at 4 k-points): 60 s on 32 vCPUs (AMD EPYC).", "r²SCAN single point with independent-particle optics (47 atoms, 4×4×4 k-mesh, 396 bands, k·p interpolation between the k-points): 98 s on 16 vCPUs (AMD EPYC).", "r²SCAN single point with independent-particle optics (47 atoms, 4×4×4 k-mesh, 1 k-point for the optics, 193 empty bands): 46 s on 16 vCPUs (AMD EPYC).", "Together these used 70 vCPU-minutes."]}}